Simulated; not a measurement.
{"formula": "Ba2LuFeO6", "space_group": "Fm-3m", "property": "refractive index and optical absorption", "method": {"name": "r²SCAN+U by independent particles, moved to HSE06's gap, without excitons, local fields, phonons or spin–orbit coupling", "program": "dft", "known_error": "We have no test on magnets, and in our tests on 54 other crystals with direct gaps over 1.2 eV, it missed the refractive index measured below the gap by 3% on average."}, "notes": ["In a magnet one shift for all transitions is crude, and those within an ion's own shell, which colour many such crystals, are missing. Its magnetic order, with its orbitals, has less symmetry than the given structure, and so adds to any difference between polarisations. Domains, or warmth, would average that part out.", "r²SCAN puts lutetium's filled 4f level too high, so it may form the valence top here or mix into it, where a real crystal's doesn't.", "The onsets share the error of HSE06's gap. In our tests on 44 magnetic insulators of 3d metals, HSE06 missed the measured gap, mostly an edge of absorption, by 0.7 eV on average, and was usually too wide.", "The remaining notes are on the crystal's structure and ground state.", "In our tests on oxides, the gap in r²SCAN with a U missed measured ones by 0.5 eV on average, and was about as often too wide as too narrow.", "r²SCAN+U can choose the wrong magnetic order, or give one to a crystal that really has none."], "caution": "Some of these results are doubtful; see the notes after them.", "structure": {"cell": {"a": 8.135}, "sites": [["Ba", "8c", 0.25, 0.25, 0.25], ["Lu", "4a", 0, 0, 0], ["Fe", "4b", 0.5, 0.5, 0.5], ["O", "24e", 0.2679, 0, 0]], "relaxed_in": "r²SCAN+U (U = 2.5 eV on Fe)", "starting_structure": "a calculated one from the Alexandria database"}, "values": {"refractive_index_at_long_wavelengths": 2.54, "electronic_permittivity": 6.46, "refractive_index_at_589_nm": 2.96, "abbe_number": null, "onset_of_direct_absorption_at_1_per_μm_eV": 2.44, "onset_above_band_gap_eV": 0.18, "onset_of_direct_absorption_at_10_per_μm_eV": 2.55, "direct_absorption_at_589_nm_per_μm": 0, "efficiency_of_an_ideal_solar_cell_0.5_μm_thick_by_direct_absorption_percent": 12.8}, "ground_state": {"method": "r²SCAN+U", "program": "dft", "energy_above_hull_meV_per_atom": 6, "magnetic_order": "antiferromagnetic"}, "notes_on_the_results": {"notes": ["Every transition is moved up by 1.08 eV, which makes the least direct gap 2.31 eV, as in HSE06. The band gap in HSE06 is 2.26 eV, and without phonons nothing is absorbed between the two.", "The transition across r²SCAN+U's least direct gap is forbidden or nearly so: its Kane energy 2|p|²/m is under 0.01 eV. The first transition at that point whose mean Kane energy is 1 eV or more lies 0.57 eV higher.", "The polarisations' onsets lie close together: their spread, from where one reaches 1 per μm to where all do, is 0.01 eV.", "Up to 9 eV, the mean ε₂, smoothed by 0.1 eV, has peaks of 10 at 2.9 eV, 6.2 at 4.0 eV, 8.1 at 5.4 eV and 3.3 at 7.6 eV.", "The mean index rises by 0.9115 from 656 to 486 nm, for an Abbe number of 2.2, which doesn't count, since the crystal absorbs at or near those wavelengths.", "Sunlight (AM1.5G) offers 9.6 mA/cm² above the band gap of 2.26 eV, of which a film 500 nm thick on a mirror, with no reflection at its front, absorbs 7.1 by direct transitions. With only the radiative loss of a perfect absorber with that gap, a film's efficiency would be 12.8%.", "The order of its spins splits polarisations that the given structure makes alike, so the spread of the onsets is unsure, and the birefringence may owe something to that order."]}, "run_times": {"this_property": ["HSE06 single point with band energies (20 atoms, 32 k-points, bands at 1 k-point, spin-polarised): 69 s on 16 vCPUs (Intel Xeon).", "r²SCAN+U single point with independent-particle optics (20 atoms, 256 k-points, 196 bands, k·p interpolation between the k-points, spin-polarised): 70 s on 16 vCPUs (Intel Xeon).", "r²SCAN+U single point with independent-particle optics (20 atoms, 256 k-points, 1 k-point for the optics, 66 empty bands, spin-polarised): 50 s on 16 vCPUs (Intel Xeon).", "Together these used 50 vCPU-minutes."]}}